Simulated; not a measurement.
{"formula": "ScSI", "space_group": "Pmmn", "property": "relaxed structure and ground state", "method": {"name": "rev-vdW-DF2", "program": "VASP 6.6.1", "in_general": "The crystal is relaxed with density functional theory in VASP, a plane-wave PAW code, using rev-vdW-DF2, a nonlocal van der Waals functional, with spin. DFT starts from a learned potential's guess (PET-MAD or PET-OMat) where that lies near the starting structure, and from the starting structure too where the guess goes far. A few collinear magnetic orders are tried wherever a moment survives, and the relaxation keeps the starting symmetry unless such an order lowers it. All this is at 0 K, for perfectly ordered crystals, without zero-point energy, spin–orbit coupling or a Hubbard U. VASP gives the energies, forces and stresses, and our own optimiser moves the atoms and the cell, with the stress corrected for the finite cutoff.", "caveats": ["Spin–orbit coupling, which is left out, may narrow this gap. In our tests on 207 iodides, pooled over methods from PBE and r²SCAN to hybrids and G₀W₀, it took 0.2 eV off the gap in the median, and up to 0.5."]}, "structure": {"origin_choice": 2, "cell": {"a": 3.89, "b": 5.07, "c": 8.882}, "sites": [["Sc", "2a", 0.25, 0.25, 0.1113], ["S", "2b", 0.25, 0.75, 0.0791], ["I", "2b", 0.25, 0.75, 0.6498]], "relaxed_in": "rev-vdW-DF2", "starting_structure": "a calculated one, made by putting other elements into a structure from the Materials Project or the Crystallography Open Database and relaxing it with the learned potential PET-OMat", "before_relaxation": {"space_group": "Pmmn", "origin_choice": 2, "cell": {"a": 3.927, "b": 5.105, "c": 10.147}, "sites": [["Sc", "2a", 0.25, 0.25, 0.0992], ["S", "2b", 0.25, 0.75, 0.0671], ["I", "2b", 0.25, 0.75, 0.6909]]}}, "values": {"volume_Å3_per_atom": 29.19, "density_g_per_cm3": 3.87, "formation_energy_eV_per_atom": -1.711, "band_gap_eV": 1.56, "least_direct_gap_eV": 1.63, "magnetic_order": "none"}, "notes_on_the_results": {"notes": ["Relaxed ScSI: space group Pmmn, 6 atoms in the primitive cell, 29.19 Å³ per atom, 3.87 g/cm³", "Neighbours: Sc has 4 S (2 at 2.55 and 2 at 2.58 Å) and 2 I at 2.88 Å [ScS₄I₂ octahedron, angles 85 to 98°]. S has 4 Sc (2 at 2.55 and 2 at 2.58 Å). I has 2 Sc at 2.88 Å (85° apart). The shortest Sc–Sc distance is 3.76 Å.", "The strongest bonds, judged by their lengths, form layers, and the shortest contact between those is I–I at 4.16 Å.", "DFT ends in this structure both from the starting structure and from a learned potential's guess.", "Formation energy: −1.711 eV per atom, from hcp Sc (space group P6_3/mmc), orthorhombic S₈ (space group Fddd) and solid I₂ (space group Cmce).", "Magnetism: no moments survive from a start with parallel spins.", "Band gap (rev-vdW-DF2): 1.56 eV, indirect, from Γ to a point near k = (0.19, 0.01, 0.5). The least direct gap is 1.63 eV, at Γ. Spin–orbit coupling, which is left out, may narrow this gap. In our tests on 207 iodides, pooled over methods from PBE and r²SCAN to hybrids and G₀W₀, it took 0.2 eV off the gap in the median, and up to 0.5. Here k is in the reciprocal axes of the conventional cell."]}, "run_times": {"this_calculation": ["VASP, rev-vdW-DF2 single point, 2 runs (6 atoms, 24 k-points, spin-polarised, light settings): 31 to 46 s each on 16 vCPUs (AMD EPYC).", "The learned potential PET-OMat, finite-difference Hessian to precondition DFT's relaxation, 5 runs (6 atoms): 9 to 11 s each on 4 vCPUs (AMD EPYC), summing to 51 s.", "VASP, rev-vdW-DF2 relaxation, 5 runs (6 atoms): from 66 s (16 k-points, 3 steps) to 3.4 min (18 k-points, 7 steps) on 16 vCPUs, summing to 11 min.", "VASP, rev-vdW-DF2 single point with band energies (6 atoms, 60 k-points, bands at 149 k-points): 1.9 min on 16 vCPUs (Intel Xeon).", "Together these used 3.8 vCPU-hours."]}}